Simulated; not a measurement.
{"formula": "AuHfN", "space_group": "R-3m", "property": "optical response and colour of a metal", "method": {"name": "r²SCAN", "program": "dft", "known_error": "In our tests on 21 metals, its reflectance near 633 nm missed the measured one by 4 percentage points in the median, but by 19 to 28 in copper, TiN and AuAl₂, and in an earlier test by 38 in VN."}, "notes": ["The spectrum is that of independent particles, without local fields or spin–orbit coupling. The free electrons' damping isn't calculated, but taken as 0.1 eV. The transitions between bands are smeared by 0.1 eV, and their lifetimes, which would smooth peaks and dips, are left out.", "A reflectance is a flat surface's at normal incidence, and the colour is that of its mirror reflection in daylight. They and ε are means over polarisations. The film is free-standing and has that mean ε, and the sunlight is AM1.5G. The sphere is far smaller than the wavelength, and a value for a range is a mean over photon energy. The dip is the lowest clear local minimum from 390 to 750 nm, and its place is only rough.", "r²SCAN puts the filled d bands of Au too high, so any transitions from them begin too low, in a true metal by some tenths of an eV."], "caution": "Some of these results are doubtful; see the notes after them.", "structure": {"cell": {"a": 3.543, "c": 27.036}, "sites": [["Au", "6c", 0, 0, 0.129], ["Hf", "6c", 0, 0, 0.2846], ["N", "6c", 0, 0, 0.366]], "relaxed_in": "r²SCAN", "starting_structure": "a calculated one from the Alexandria database"}, "values": {"unscreened_plasma_energy_of_free_electrons_eV": null, "polarisation_of_plasmon_and_onset": "none, as they are those of the mean ε", "lowest_plasmon_eV": null, "interband_onset_eV": 0.65, "reflectance_percent": {"450 nm": 40, "550 nm": 58, "633 nm": 53, "650 nm": 51}, "permittivity_at_633_nm": {"ε1": 20, "ε2": 25}, "dip_in_reflectance": {"wavelength_nm": 430, "reflectance_percent": 37}, "interband_ε2": {"0.5 eV": 0.01, "0.75 eV": 4.5, "1 eV": 13, "1.25 eV": 16, "1.5 eV": 15, "2 eV": 27, "3 eV": 10, "5 eV": 5.6}, "colour_CIELAB": {"L*": 79, "a*": -8, "b*": 15, "C*": 17}, "sunlight_absorbed_by_an_opaque_piece_percent": 52, "daylight_through_a_10_nm_film_percent": 17, "width_of_hyperbolic_range_eV": 0.0, "absorption_of_a_small_sphere_in_water_um2_per_um3": {"400 to 700 nm": 14, "700 to 1350 nm": 2.6}, "mean_interband_ε2_from_800_to_2500_nm": 10}, "ground_state": {"method": "r²SCAN", "program": "dft", "energy_above_hull_meV_per_atom": 57, "magnetic_order": "none"}, "notes_on_the_results": {"notes": ["In this method it is a semimetal, whose few free carriers depend on how the Fermi level is smeared. Their plasma energy comes out about 0.3 eV (0.2 across c and 0.4 along c), which is too rough to count as a value, and the plasmon gets none either.", "Up to 8 eV, the mean ε₂ of the transitions between bands has local peaks of 32 at 2.1 eV, 12 at 4.2 eV and 6.5 at 6.4 eV. It first reaches 1 at 0.65 eV.", "At 633 nm, depending on the polarisation, it reflects 51% across c and 56% along c, a contrast of 5 points.", "Between 0.5 and 5 eV, a small sphere of it in water absorbs with its most prominent peak at 4.74 eV, where its cross-section for each volume is 72 μm² per μm³ and ε is −1.5 + 6.2i for the polarisation that absorbs most. The sphere's plasmon needs ε₁ near −3.5 and a small ε₂.", "From 6.38 eV to 7.56 eV, ε₁ is negative for one polarisation and positive for another, and that is the widest of several such stretches. But to count as hyperbolic it has to be larger in size than ε₂ in both, and no such range is 0.05 eV wide. Within that stretch it comes nearest at 6.56 eV, where ε is 1.9 + 6.1i across c and −1.1 + 5.7i along c.", "The remaining notes are on the crystal's structure and ground state.", "The ground state's bands, in r²SCAN, touch or overlap only slightly, and that functional can close a real gap."]}, "run_times": {"this_property": ["r²SCAN single point with independent-particle optics (6 atoms, 432 k-points, 90 bands, k·p interpolation between the k-points): 52 s on 4 vCPUs (Intel Xeon)."]}}